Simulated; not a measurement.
{"formula": "Zr6MnSe2", "space_group": "P-62m", "property": "optical response and colour of a metal", "method": {"name": "r²SCAN", "program": "dft", "known_error": "In our tests on 21 metals, its reflectance near 633 nm missed the measured one by 4 percentage points in the median, but by 19 to 28 in copper, TiN and AuAl₂, and in an earlier test by 38 in VN."}, "notes": ["The spectrum is that of independent particles, without local fields or spin–orbit coupling. The free electrons' damping isn't calculated, but taken as 0.1 eV. The transitions between bands are smeared by 0.1 eV, and their lifetimes, which would smooth peaks and dips, are left out.", "A reflectance is a flat surface's at normal incidence, and the colour is that of its mirror reflection in daylight. They and ε are means over polarisations. The film is free-standing and has that mean ε, and the sunlight is AM1.5G. The sphere is far smaller than the wavelength, and a value for a range is a mean over photon energy.", "These are the figures of the magnetic order that is given, and can change much with that order. The plasma energy and colour can be far off if the moments are false.", "The lowest plasmon is taken as the first energy at which ε₁ rises through zero with an ε₂ under 2, or under 5 if that zero is sharp. The strongest peak of energy loss can lie far higher. Over 8 eV ε₁ often grazes zero, so the plasmon can be many eV wide, and another zero could have counted. Its energy hasn't been tested against measurement.", "The remaining notes are on the crystal's structure and ground state.", "r²SCAN can give a metal moments that are too large, or that the real one lacks, and can choose the wrong order."], "values": {"unscreened_plasma_energy_of_free_electrons_eV": 2.64, "least_unscreened_plasma_energy_over_polarisations_eV": 1.85, "polarisation_of_plasmon_and_onset": "along c", "lowest_plasmon_eV": 11.73, "interband_onset_eV": null, "reflectance_percent": {"450 nm": 53, "550 nm": 57, "633 nm": 57, "650 nm": 57}, "permittivity_at_633_nm": {"ε1": 0.79, "ε2": 25}, "interband_ε2": {"0.5 eV": 73, "0.75 eV": 58, "1 eV": 38, "1.25 eV": 37, "1.5 eV": 33, "2 eV": 25, "3 eV": 14, "5 eV": 8.5}, "colour_CIELAB": {"L*": 80, "a*": -1, "b*": 4, "C*": 4}, "sunlight_absorbed_by_an_opaque_piece_percent": 41, "daylight_through_a_10_nm_film_percent": 20, "width_of_hyperbolic_range_eV": 0.0, "absorption_of_a_small_sphere_in_water_um2_per_um3": {"400 to 700 nm": 14, "700 to 1350 nm": 4.2}, "mean_interband_ε2_from_800_to_2500_nm": 46}, "structure": {"cell": {"a": 7.495, "c": 3.649}, "sites": [["Zr", "3f", 0.4174, 0, 0], ["Zr", "3g", 0.7523, 0, 0.5], ["Mn", "1a", 0, 0, 0], ["Se", "2d", "1/3", "2/3", 0.5]], "relaxed_in": "r²SCAN", "starting_structure": "a calculated one from the Alexandria database"}, "ground_state": {"method": "r²SCAN", "program": "dft", "energy_above_hull_meV_per_atom": 46, "magnetic_order": "ferromagnetic"}, "notes_on_the_results": {"notes": ["The free electrons' plasma energy is 2.64 eV (1.8 across c and 3.8 along c). The plasmon is given for light polarised along c, where the crystal conducts best. That polarisation's ε₁ first rises through zero at 0.98 eV, but with an ε₂ of 41 that is too damped to count as a plasmon. The lowest zero that is sharp, or has little loss, is the plasmon at 11.73 eV.", "For light polarised along c, the ε₂ of the transitions between bands is already over 1 at 0.3 eV, the lowest energy that is looked at, so no onset is given. A clear window, in which it stays under 1 just above the plasmon, is looked for only where the plasmon lies under 5 eV.", "At 633 nm, by axis, ε is 3.0 + 24i across c and −3.7 + 28i along c. Depending on the polarisation, it reflects 55% across c and 61% along c, a contrast of 7 points by the unrounded values.", "The absorption of a small sphere of it in water has no strong, clear peak between 0.5 and 5 eV, but rises to 60 μm² per μm³ by 5 eV. The sphere's plasmon needs ε₁ near −3.5 and a small ε₂.", "From 1.24 eV to 2.20 eV, ε₁ is negative for one polarisation and positive for another, and that is the widest of several such stretches. But to count as hyperbolic it has to be larger in size than ε₂ in both, and no such range is 0.05 eV wide. Within that stretch it comes nearest at 1.96 eV, where ε is 3.0 + 24i across c and −3.7 + 28i along c."]}, "run_times": {"this_property": ["r²SCAN single point with independent-particle optics (9 atoms, 672 k-points, 149 bands, k·p interpolation between the k-points, spin-polarised): 4.5 min on 4 vCPUs (AMD EPYC)."]}}